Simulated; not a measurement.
{"formula": "MgPtAu4", "space_group": "C2/c", "property": "Bader charges", "method": {"name": "r²SCAN, with Bader's analysis of the density", "program": "our DFT code", "known_error": "In our tests on over 100 crystals, our DFT code's and VASP's mean charges of an element differed by 0.01 e in the median, and by about 0.3 e at most, in perchlorates, where our DFT code's match a calculation with all the electrons."}, "notes": ["Sites are numbered by element in the order of the structure's list, and are given only where an element's atoms differ by 0.05 e or more.", "A Bader charge is not an oxidation state: in a salt it's usually smaller, and in an alloy it also counts how the atoms share the space.", "Our own script averages the atoms' charges, and gives any maximum of the density on a bond between two like atoms of a non-metal or metalloid to those atoms.", "Electrons between the atoms, as in an electride, count as an atom's unless the density has a maximum there.", "The values leave out spin–orbit coupling."], "structure": {"cell": {"a": 8.642, "b": 5.019, "c": 9.796, "beta": 106.96}, "sites": [["Mg", "4c", 0.25, 0.25, 0], ["Pt", "4e", 0, 0.5829, 0.25], ["Au", "8f", 0.0824, 0.2535, 0.5004], ["Au", "8f", 0.1665, 0.0782, 0.25]], "relaxed_in": "r²SCAN", "starting_structure": "a calculated one from the Alexandria database"}, "values": {"mean_charges_e": {"Mg": 1.65, "Pt": -0.41, "Au": -0.31}, "charges_of_unlike_sites_e": {"Au1": -0.38, "Au2": -0.24}, "mean_basin_volumes_Å3": {"Mg": 5.5, "Pt": 19.2, "Au": 19.2}}, "ground_state": {"method": "r²SCAN", "program": "our DFT code", "energy_above_hull_meV_per_atom": 77, "magnetic_order": "none"}, "run_times": {"this_property": ["Our DFT code, r²SCAN single point with Bader charges (12 atoms, 500 k-points): 55 s on 16 vCPUs (Intel Xeon)."]}}